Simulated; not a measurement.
{"formula": "Sb2F7", "space_group": "P2_1/m", "property": "Bader charges", "method": {"name": "r²SCAN+rVV10, with Bader's analysis of the density", "program": "our DFT code", "known_error": "In our tests on over 100 crystals, our DFT code's and VASP's mean charges of an element differed by 0.01 e in the median, and by about 0.3 e at most, in perchlorates, where our DFT code's match a calculation with all the electrons."}, "notes": ["Sites are numbered by element in the order of the structure's list, and are given only where an element's atoms differ by 0.05 e or more.", "A Bader charge is not an oxidation state: in a salt it's usually smaller, and in an alloy it also counts how the atoms share the space.", "Our own script averages the atoms' charges, and gives any maximum of the density on a bond between two like atoms of a non-metal or metalloid to those atoms.", "The values leave out spin–orbit coupling.", "The remaining notes are on the crystal's structure and ground state.", "The gap of a halide in r²SCAN+rVV10 is typically 25 to 35% too narrow, by our tests."], "structure": {"cell": {"a": 4.664, "b": 10.726, "c": 10.687, "beta": 95.44}, "sites": [["Sb", "2e", 0.0788, 0.25, 0.4776], ["Sb", "2e", 0.6478, 0.25, 0.0795], ["Sb", "4f", 0.3055, 0.5608, 0.2274], ["F", "2e", 0.3424, 0.25, 0.624], ["F", "2e", 0.3667, 0.25, 0.935], ["F", "2e", 0.8087, 0.25, 0.3344], ["F", "2e", 0.8511, 0.25, 0.7868], ["F", "4f", 0.0905, 0.0091, 0.7829], ["F", "4f", 0.1367, 0.6246, 0.4476], ["F", "4f", 0.2434, 0.5803, 0.0414], ["F", "4f", 0.2955, 0.1241, 0.4062], ["F", "4f", 0.367, 0.129, 0.1512]], "relaxed_in": "r²SCAN+rVV10", "starting_structure": "a calculated one from the Materials Project"}, "values": {"mean_charges_e": {"Sb": 2.57, "F": -0.74}, "charges_of_unlike_sites_e": {"Sb1": 3.41, "Sb2": 2.29, "Sb3": 2.3}, "mean_basin_volumes_Å3": {"Sb": 15.1, "F": 14.6}}, "ground_state": {"method": "r²SCAN+rVV10", "program": "our DFT code", "energy_above_hull_meV_per_atom": 0, "magnetic_order": "none"}, "run_times": {"this_property": ["Our DFT code, r²SCAN+rVV10 single point with Bader charges (36 atoms, 72 k-points): 26 s on 16 vCPUs (AMD EPYC)."]}}